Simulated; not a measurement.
{"formula": "La3Ru2Au", "space_group": "P4/mmm", "property": "Bader charges", "method": {"name": "r²SCAN, with Bader's analysis of the density", "program": "our DFT code", "known_error": "In our tests on over 100 crystals, our DFT code's and VASP's mean charges of an element differed by 0.01 e in the median, and by about 0.3 e at most, in perchlorates, where our DFT code's match a calculation with all the electrons."}, "notes": ["Sites are numbered by element in the order of the structure's list, and are given only where an element's atoms differ by 0.05 e or more.", "A Bader charge is not an oxidation state: in a salt it's usually smaller, and in an alloy it also counts how the atoms share the space.", "Our own script averages the atoms' charges, and gives any maximum of the density on a bond between two like atoms of a non-metal or metalloid to those atoms.", "Electrons between the atoms, as in an electride, count as an atom's unless the density has a maximum there.", "The values leave out spin–orbit coupling."], "structure": {"cell": {"a": 3.537, "c": 11.421}, "sites": [["La", "1a", 0, 0, 0], ["La", "2g", 0, 0, 0.3137], ["Ru", "2h", 0.5, 0.5, 0.1649], ["Au", "1d", 0.5, 0.5, 0.5]], "relaxed_in": "r²SCAN", "starting_structure": "a calculated one from the Alexandria database"}, "values": {"mean_charges_e": {"La": 1.27, "Ru": -1.36, "Au": -1.09}, "charges_of_unlike_sites_e": {"La1": 1.23, "La2": 1.29}, "mean_basin_volumes_Å3": {"La": 21.3, "Ru": 25.2, "Au": 28.6}}, "ground_state": {"method": "r²SCAN", "program": "our DFT code", "energy_above_hull_meV_per_atom": 80, "magnetic_order": "none"}, "run_times": {"this_property": ["Our DFT code, r²SCAN single point with Bader charges (6 atoms, 588 k-points): 16 s on 4 vCPUs (AMD EPYC)."]}}